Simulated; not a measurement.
{"title": "On ZnF₂(110), one Zn atom takes 2 acac in exchange for the surface's halide", "sort": "ligand exchange", "process": "A model of a step in thermal atomic layer etching. Materials and reagents are varied systematically, so this pair needn't be a known or workable etch.", "surface": "ZnF₂(110). The reacting atom is one of the top Zn atoms, chosen for its low coordination. It starts with 5 F as neighbours, of which no F is terminal.", "notation": "Each energy is that of its equation's right side less the left, so it's negative where energy is released. What isn't in square brackets is a gas. acac is acetylacetonate.", "series": [{"series": "On fluorides and fluorinated surfaces, a metal atom takes 2 acac in exchange for the surface's halide", "what_changes": "the surface", "here": "ZnF₂(110)"}, {"series": "On surfaces of ZnF₂, a metal atom takes 2 acac in exchange for the surface's halide", "what_changes": "the face or the site", "here": "ZnF₂(110)"}, {"series": "On the (110) face of a rutile difluoride, a metal atom takes 2 acac in exchange for the surface's halide", "what_changes": "the compound", "here": "ZnF₂"}, {"series": "On ZnF₂(110), one Zn atom takes 2 of an anionic ligand in exchange for the surface's halide", "what_changes": "the ligand", "here": "acac"}, {"series": "On ZnF₂(110), one Zn atom takes one acac after another", "what_changes": "their number", "here": 2}, {"series": "On fluorides and fluorinated surfaces, a metal atom takes as many acac as its valence", "what_changes": "the surface", "here": "ZnF₂(110)"}], "method": {"slab": "The slab was cut from the crystal, at r²SCAN+rVV10's lattice, as a stoichiometric and nonpolar one whose ending the learned potential PET-MAD chose. Both its sides were relaxed in r²SCAN+rVV10 before its lowest atoms were held. For this record DFT relaxed all but the 40 held atoms of the slab's 144 (Zn₄₈F₉₆), in a periodic cell of 13.24 by 14.13 Å at 62° (1.65 nm²) that is 30 Å high.", "dft": "Plane-wave PAW DFT in our DFT code, with a cutoff of 570 eV (around which the plane waves fade out), the Γ point alone, Gaussian smearing of 0.02 eV and a dipole correction. Each gas is one molecule in a box, at the same cutoff. Structures were converged on r²SCAN+rVV10's own forces, to 0.03 eV/Å unless a doubt says otherwise, by our optimiser, in which a learned potential only chooses the next point. Each energy is then a single point with a search for lower electronic states, magnetic ones included. The values in HSE06-D3(BJ), rev-vdW-DF2, RPBE and ωB97M-V are such single points on r²SCAN+rVV10's structures, and not those methods' own minima or saddles. RPBE has no dispersion term, so can put a state that dispersion binds, as it does a large adsorbed molecule, far too high.", "search": "Each changed surface was searched with the potential PET-MAD-S 1.6, learned from r²SCAN without spin, with D3(BJ) added, in 144 to 624 relaxations from random starts, short hot dynamics, ligands placed anew and hops of anions. Only forms in which every ligand is whole and bonded to the reacting atom, and no other metal atom has moved by over 1.6 Å, were counted. Those counts include a deeper search, from new starts and with more moves of anions, for the surface with 2 acac on its Zn atom and 2 F fewer and the surface without its Zn atom and 2 F. The vacancy was also searched without the limit on moves. More starts were then made from these states' forms and their relatives' (with other ligands, or more or fewer, on this slab or a like one), and most were first relaxed and ranked with a second learned potential. Such a start led DFT to the given form of [the surface with 2 acac on its Zn atom and 2 F fewer]. This record's counts and times leave out that ranking, and the starts that weren't kept. Molecules' shapes and spins were searched with the learned potential OrbMol-v2. DFT relaxed the lowest one or few of each, and its own lowest is given. A lower form may exist.", "crystal": "The bulk crystal is ZnF₂ in the space group P4_2/mnm, relaxed in r²SCAN+rVV10, with a 5×5×7 mesh of k-points."}, "known_errors": ["This sort missed our check against the temperatures at which chlorosilanes and TiCl₄ begin to etch fluoride powders, which tests only an order. Over 17 cases, the energy of an atom's whole removal from one flat face in r²SCAN+rVV10 put 28 of 38 like pairs (74%) in the measured order, where the mark was 75% and chance gives 50%. Those cases rest on seven slabs, and no other ligand or sort of surface was tested.", "A search with twice the effort and another seed led DFT to a form of one of the changed surfaces over 0.1 eV lower in 11 of 46 repeated cases (by up to 1.33 eV). Those repeats were made without any deeper search. On halides, slabs with 1.5 to 2.1 times the atoms changed 12 cases' energies by 0.076 eV on average (2.1% of their mean size), and by at most 0.22. VASP, on the same structures and where it found the same total moments, changed 26 cases' energies by 0.035 eV on average (1.3% of their mean size), and by at most 0.18. A finer k-mesh changed 24 cases' energies by 0.007 eV on average (0.2% of their mean size), and by at most 0.08.", "With two or more ligands on the atom, one search alone can miss a far lower form. ", "Molecules and crystals passed our check of the changes between like cases, against measured or tabulated enthalpies, which include the vibrations that these energies lack. r²SCAN+rVV10's mean errors, with their shares of the enthalpies' mean size, were 0.17 eV (5%) for 19 sublimations of halides, 0.10 eV (9%) for 13 gaseous dimers and adducts, 0.31 eV (33%) for 9 gas reactions that each exchange two to four F for Cl (half of it from InF₃ alone) and 0.33 eV (35%) for 4 reactions that form gaseous acetylacetonates. In the first two groups its values mostly lie above the enthalpies. On r²SCAN+rVV10's structures the four shares were 4, 8, 50 and 52% in HSE06-D3(BJ); 11, 10, 39 and 46% in rev-vdW-DF2; 43, 42, 41 and 53% in RPBE; 4, 5, 35 and 24% in ωB97M-V.", "Energies are electronic ones, extrapolated to no smearing, with no zero-point, thermal or entropy terms and no spin–orbit coupling. They hold for this slab and coverage, and the slab's size wasn't varied for this case.", "These are differences between minima. No barrier was calculated, nor any decomposition of the ligands, and each gas is the one written molecule, though some would condense or form larger ones."], "values": [{"quantity": "energy to take up the last ligand from its acid", "definition": "[the surface with 1 acac on its Zn atom and 1 F fewer] + Hacac → [the surface with 2 acac on its Zn atom and 2 F fewer] + HF", "eV": {"r²SCAN+rVV10": -0.13, "HSE06-D3(BJ)": 0.02, "rev-vdW-DF2": 0.01, "RPBE": 1.46, "ωB97M-V": -0.19}, "agreement": "The 4 methods with dispersion lie on both sides of zero, and span 0.21 eV, or 162% of r²SCAN+rVV10's value. RPBE, without dispersion, has the opposite sign to r²SCAN+rVV10."}, {"quantity": "energy for the atom to leave with its ligands", "definition": "[the surface with 2 acac on its Zn atom and 2 F fewer] → [the surface without its Zn atom and 2 F] + Zn(acac)₂", "eV": {"r²SCAN+rVV10": 3.49, "HSE06-D3(BJ)": 2.9, "rev-vdW-DF2": 2.54, "RPBE": -0.64, "ωB97M-V": 3.37}, "agreement": "The 4 methods with dispersion agree on the sign, and span 0.95 eV, or 27% of r²SCAN+rVV10's value. RPBE, without dispersion, has the opposite sign to r²SCAN+rVV10."}, {"quantity": "energy for the atom to leave as its plain halide", "definition": "[the starting surface] → [the surface without its Zn atom and 2 F] + ZnF₂", "eV": {"r²SCAN+rVV10": 4.03, "HSE06-D3(BJ)": 3.59, "rev-vdW-DF2": 3.09, "RPBE": 1.83, "ωB97M-V": 3.85}, "agreement": "The 4 methods with dispersion agree on the sign, and span 0.94 eV, or 23% of r²SCAN+rVV10's value. RPBE, without dispersion, has the same sign as r²SCAN+rVV10."}, {"quantity": "energy of the whole removal from this site", "definition": "[the starting surface] + 2 Hacac → [the surface without its Zn atom and 2 F] + Zn(acac)₂ + 2 HF", "eV": {"r²SCAN+rVV10": 2.92, "HSE06-D3(BJ)": 2.49, "rev-vdW-DF2": 2.3, "RPBE": 1.3, "ωB97M-V": 2.69}, "agreement": "The 4 methods with dispersion agree on the sign, and span 0.62 eV, or 21% of r²SCAN+rVV10's value. RPBE, without dispersion, has the same sign as r²SCAN+rVV10."}, {"quantity": "energy of the vacancy's healing", "definition": "[the surface without its Zn atom and 2 F] → [the surface without its Zn atom and 2 F, with its other metal atoms free to change sites]", "eV": {"HSE06-D3(BJ)": -0.65, "rev-vdW-DF2": -0.64, "RPBE": -0.57, "ωB97M-V": -0.68}}, {"quantity": "energy of the whole removal from the bulk crystal", "definition": "[one Zn atom's share of the bulk crystal] + 2 Hacac → Zn(acac)₂ + 2 HF", "eV": {"r²SCAN+rVV10": 1.75, "HSE06-D3(BJ)": 1.48, "rev-vdW-DF2": 1.38, "RPBE": 0.75, "ωB97M-V": 1.56}, "agreement": "The 4 methods with dispersion agree on the sign, and span 0.37 eV, or 21% of r²SCAN+rVV10's value. RPBE, without dispersion, has the same sign as r²SCAN+rVV10."}, {"quantity": "energy to take up the last ligand from another reagent", "definition": "[the surface with 1 acac on its Zn atom and 1 F fewer] + Sn(acac)₂ → [the surface with 2 acac on its Zn atom and 2 F fewer] + SnF(acac)", "eV": {"r²SCAN+rVV10": -0.35, "HSE06-D3(BJ)": -0.21, "rev-vdW-DF2": -0.25, "RPBE": 0.89, "ωB97M-V": -0.34}, "agreement": "The 4 methods with dispersion agree on the sign, and span 0.14 eV, or 40% of r²SCAN+rVV10's value. RPBE, without dispersion, has the opposite sign to r²SCAN+rVV10."}, {"quantity": "energy of the whole removal from this site by that reagent", "definition": "[the starting surface] + 2 Sn(acac)₂ → [the surface without its Zn atom and 2 F] + Zn(acac)₂ + 2 SnF(acac)", "eV": {"r²SCAN+rVV10": 2.47, "HSE06-D3(BJ)": 2.03, "rev-vdW-DF2": 1.78, "RPBE": 0.17, "ωB97M-V": 2.4}, "agreement": "The 4 methods with dispersion agree on the sign, and span 0.69 eV, or 28% of r²SCAN+rVV10's value. RPBE, without dispersion, has the same sign as r²SCAN+rVV10."}], "notes": ["With 2 acac, 1 of the surface's own F has gone to a new site, and that state's energy includes this, on which the methods can differ much.", "The energies of leaving and removal are to the vacancy at the atom's own site. Adding the energy of healing gives them once its neighbours have moved."], "states": {"about": "All of these are r²SCAN+rVV10's, unless a key names another method. An atom's number is its place in the cell, and a bonded neighbour is any atom within about 1.3 times the sum of the covalent radii. A slab's gap and edges are those of the whole thin slab at its k-points, surface states and underside included, so they aren't the material's own. Where a molecule has no bound empty level, its LUMO is a state of its box. The dipole is the whole cell's, and is positive where its positive end is on top. Numbers differ from state to state. Positions are those of the reacting atom, its ligands and their bonded neighbours, or of the atoms around a vacancy, with the vacuum along +z.", "each": [{"state": "the starting surface", "formula": "Zn₄₈F₉₆", "bonded_neighbours_Å": {"Zn43": "F87 1.96, F100 2.00, F120 2.00, F97 2.00, F123 2.00"}, "bonds_that_tie_it_to_the_surface_Å": {"Zn43": [1.96, 2.0, 2.0, 2.0, 2.0]}, "bader_charges_e": {"Zn43": 1.52}, "gap_eV": {"r²SCAN+rVV10": 3.79, "HSE06-D3(BJ)": 5.55}, "band_edges_from_the_vacuum_eV": {"r²SCAN+rVV10": {"highest_filled": -8.34, "lowest_empty": -4.55}, "HSE06-D3(BJ)": {"highest_filled": -9.63, "lowest_empty": -4.08}}, "dipole_e_Å": -0.05, "positions_Å": "Zn43 9.98 6.24 13.81; F87 9.83 6.24 11.85; F97 11.22 4.68 13.87; F100 11.22 7.80 13.88; F120 8.77 4.68 14.12; F123 8.77 7.80 14.12"}, {"state": "the surface with 1 acac on its Zn atom and 1 F fewer", "formula": "Zn₄₈C₅H₇O₂F₉₅", "other_starts_relaxed_by_dft_lie_higher_by_eV": [0.06, 0.53, 0.61], "bonded_neighbours_Å": {"Zn43": "O144 1.93, F87 2.05, F120 2.06, F123 2.06, F97 2.09, F100 2.09"}, "bonds_that_tie_it_to_the_surface_Å": {"Zn43": [2.05, 2.06, 2.06, 2.09, 2.09]}, "ligands'_bonds_to_metal_atoms_Å": ["acac: O144–Zn43 1.93, O150–Zn36 2.03, O150–Zn38 2.03"], "rise_from_its_starting_place_Å": 0.18, "bader_charges_e": {"Zn43": 1.53, "O144": -1.24, "O150": -1.27, "sum over the ligands": -0.66}, "gap_eV": {"r²SCAN+rVV10": 2.8, "HSE06-D3(BJ)": 3.79}, "dipole_e_Å": 0.75}, {"state": "the surface with 2 acac on its Zn atom and 2 F fewer", "formula": "Zn₄₈C₁₀H₁₄O₄F₉₄", "other_starts_relaxed_by_dft_lie_higher_by_eV": [0.51, 0.56, 0.56, 0.64], "bonded_neighbours_Å": {"Zn43": "O143 1.96, F100 2.00, F97 2.03, F87 2.06, F120 2.11"}, "bonds_that_tie_it_to_the_surface_Å": {"Zn43": [2.0, 2.03, 2.06, 2.11]}, "ligands'_bonds_to_metal_atoms_Å": ["acac: O143–Zn43 1.96, O149–Zn22 2.08, O149–Zn24 2.03", "acac: O157–Zn38 2.28, O157–Zn43 2.41, O157–Zn44 2.02, O163–Zn36 2.06, O163–Zn38 2.03"], "rise_from_its_starting_place_Å": 0.18, "bader_charges_e": {"Zn43": 1.51, "O143": -1.25, "O149": -1.27, "O157": -1.24, "O163": -1.24, "sum over the ligands": -1.26}, "gap_eV": {"r²SCAN+rVV10": 2.88, "HSE06-D3(BJ)": 3.87}, "band_edges_from_the_vacuum_eV": {"r²SCAN+rVV10": {"highest_filled": -6.1, "lowest_empty": -3.22}, "HSE06-D3(BJ)": {"highest_filled": -6.6, "lowest_empty": -2.72}}, "dipole_e_Å": 1.15, "positions_Å": "Zn22 13.31 4.66 13.89; Zn24 13.33 7.85 13.86; Zn36 6.70 4.64 13.83; Zn38 6.70 7.89 13.87; Zn43 10.22 6.14 13.99; Zn44 9.98 9.39 13.80; F87 9.83 6.29 11.97; F97 11.32 4.52 13.47; F100 11.24 7.83 13.68; F120 8.74 4.65 13.82; O143 10.28 5.38 15.79; C144 10.87 5.26 16.91; C145 10.12 4.45 17.93; C146 12.12 5.80 17.26; C147 13.07 6.36 16.43; C148 14.26 7.05 16.99; O149 12.97 6.30 15.13; H150 9.08 4.76 17.95; H151 10.14 3.40 17.61; H152 10.56 4.52 18.92; H153 12.38 5.75 18.31; H154 14.25 7.03 18.08; H155 15.18 6.60 16.61; H156 14.25 8.09 16.64; O157 8.83 7.99 14.68; C158 8.81 8.06 16.00; C159 9.78 9.03 16.60; C160 7.98 7.31 16.80; C161 7.05 6.36 16.34; C162 6.33 5.46 17.27; O163 6.77 6.27 15.09; H164 9.83 8.94 17.69; H165 10.79 8.87 16.20; H166 9.45 10.04 16.36; H167 8.10 7.42 17.87; H168 6.61 5.61 18.30; H169 5.26 5.63 17.11; H170 6.52 4.42 16.96"}, {"state": "Hacac", "formula": "C₅H₈O₂", "bonded_neighbours_Å": {"H1": "O8 1.03"}, "bader_charges_e": {"H1": 0.65, "O8": -1.2}}, {"state": "HF", "formula": "HF", "bonded_neighbours_Å": {"H1": "F2 0.92"}, "bader_charges_e": {"H1": 0.72, "F2": -0.72}}, {"state": "the surface without its Zn atom and 2 F", "formula": "Zn₄₇F₉₄", "other_starts_relaxed_by_dft_lie_higher_by_eV": [0.1, 0.11], "bonded_neighbours_Å": {"F86": "Zn15 1.92, Zn17 1.93", "F96": "Zn42 1.90, Zn22 1.92", "F99": "Zn24 1.90, Zn43 1.91", "F119": "Zn42 1.91, Zn36 1.92", "Zn43": "F128 1.88, F99 1.91, F90 1.99, F124 2.08, F102 2.10", "Zn36": "F131 1.91, F119 1.92, F121 1.96, F118 2.06, F120 2.14", "Zn38": "F128 1.93, F132 1.93, F131 1.95, F123 2.15, F122 2.17, F121 2.22", "Zn22": "F127 1.92, F96 1.92, F97 1.97, F94 2.00, F95 2.18"}, "gap_eV": {"r²SCAN+rVV10": 3.79, "HSE06-D3(BJ)": 5.56}, "dipole_e_Å": 0.13, "positions_Å": "Zn22 13.20 4.50 13.74; Zn36 6.74 4.86 13.82; Zn38 6.72 7.88 14.09; Zn43 10.00 9.27 13.84; F86 9.79 6.23 11.87; F96 11.29 4.52 13.95; F99 11.41 7.98 13.91; F119 8.34 4.06 14.52"}, {"state": "Zn(acac)₂", "formula": "ZnC₁₀H₁₄O₄", "bonded_neighbours_Å": {"Zn1": "O16 1.93, O8 1.93, O22 1.93, O2 1.93"}, "bader_charges_e": {"Zn1": 1.39, "O2": -1.23, "O8": -1.23, "O16": -1.23, "O22": -1.23}, "homo_lumo_gap_eV": {"r²SCAN+rVV10": 3.7, "HSE06-D3(BJ)": 4.59}, "positions_Å": "Zn1 9.70 10.37 11.34; O2 8.14 11.07 12.24; C3 8.20 11.60 13.40; C4 6.89 12.09 13.95; C5 9.37 11.75 14.17; C6 10.66 11.35 13.80; C7 11.80 11.60 14.76; O8 10.99 10.79 12.71; H9 6.99 12.54 14.93; H10 6.20 11.25 13.99; H11 6.47 12.81 13.25; H12 9.25 12.23 15.13; H13 11.48 12.09 15.67; H14 12.55 12.22 14.26; H15 12.27 10.65 15.00; O16 9.61 8.52 10.81; C17 9.77 8.15 9.61; C18 9.66 6.67 9.37; C19 10.02 8.99 8.52; C20 10.15 10.39 8.56; C21 10.43 11.14 7.29; O22 10.05 11.12 9.60; H23 9.80 6.39 8.33; H24 8.68 6.33 9.71; H25 10.41 6.16 9.99; H26 10.13 8.52 7.55; H27 11.36 11.70 7.40; H28 9.64 11.87 7.12; H29 10.50 10.48 6.42"}, {"state": "ZnF₂", "formula": "ZnF₂", "bonded_neighbours_Å": {"Zn1": "F3 1.71, F2 1.71"}, "bader_charges_e": {"Zn1": 1.36, "F3": -0.68}}, {"state": "the surface without its Zn atom and 2 F, with its other metal atoms free to change sites", "formula": "Zn₄₇F₉₄", "other_starts_relaxed_by_dft_lie_higher_by_eV": [0.11], "bonded_neighbours_Å": {"Zn38": "F122 1.93, F86 1.97, F96 2.01, F120 2.03, F131 2.03", "F86": "Zn38 1.97, Zn15 2.03, Zn17 2.03", "F96": "Zn42 1.98, Zn38 2.01, Zn22 2.12", "F120": "Zn24 2.03, Zn43 2.03, Zn38 2.03", "Zn43": "F122 1.93, F90 1.97, F101 2.01, F120 2.03, F123 2.03", "Zn42": "F82 1.96, F96 1.98, F115 2.00, F93 2.01, F131 2.02", "Zn24": "F128 1.94, F127 1.94, F120 2.03, F98 2.03, F99 2.14, F97 2.14", "Zn36": "F119 1.88, F130 1.91, F117 2.01, F118 2.07, F131 2.07"}, "gap_eV": {"r²SCAN+rVV10": 3.79, "HSE06-D3(BJ)": 5.55}, "dipole_e_Å": 0.3}, {"state": "Sn(acac)₂", "formula": "SnC₁₀H₁₄O₄", "bonded_neighbours_Å": {"Sn1": "O8 2.15, O22 2.15, O2 2.26, O16 2.26"}, "bader_charges_e": {"Sn1": 1.45, "O22": -1.25}}, {"state": "SnF(acac)", "formula": "SnC₅H₇O₂F", "bonded_neighbours_Å": {"Sn1": "F2 1.96, O9 2.13, O3 2.13"}, "bader_charges_e": {"Sn1": 1.44, "F2": -0.76, "O9": -1.25}}]}, "run_times": ["r²SCAN+rVV10 relaxation in our DFT code, with the learned potential PET-MAD choosing the steps, 15 runs (141 to 170 atoms): 34 to 259 s each on 16 vCPUs (AMD EPYC, AMD EPYC 9755, Intel Xeon).", "r²SCAN+rVV10 single point in our DFT code, with a search for lower electronic states, 15 runs (141 to 170 atoms): 64 to 263 s each on 16 vCPUs (AMD EPYC, AMD EPYC 9755, Intel Xeon).", "search for low forms with the learned potential PET-MAD and D3(BJ), 6 runs (141 to 170 atoms): 1,703 to 5,587 s each on 16 vCPUs (AMD EPYC, Intel Xeon).", "search for low forms with the learned potential PET-MAD and D3(BJ), 2 runs (141 to 144 atoms): 1,988 to 2,667 s each on 32 vCPUs (AMD EPYC, Intel Xeon).", "rev-vdW-DF2 single point in our DFT code, with a search for lower electronic states, 5 runs (141 to 170 atoms): 45 to 195 s each on 16 vCPUs (AMD EPYC, AMD EPYC 9755).", "RPBE single point in our DFT code, with a search for lower electronic states, 5 runs (141 to 170 atoms): 33 to 166 s each on 16 vCPUs (AMD EPYC, AMD EPYC 9755).", "HSE06-D3(BJ) single point in our DFT code, with a search for lower electronic states, 3 runs (141 to 157 atoms): 16 to 21 s each on one H200.", "ωB97M-V single point in our DFT code, with a search for lower electronic states, 3 runs (141 to 157 atoms): 42 to 52 s each on one H200.", "HSE06-D3(BJ) single point in our DFT code, with a search for lower electronic states, 2 runs (141 to 170 atoms): 18 to 22 s each on one H100.", "ωB97M-V single point in our DFT code, with a search for lower electronic states, 2 runs (141 to 170 atoms): 42 to 54 s each on one H100.", "search for a molecule's low forms with the learned potential OrbMol-v2, 6 runs (2 to 29 atoms): 10 to 932 s each on 8 vCPUs (AMD EPYC).", "r²SCAN+rVV10 relaxation of a molecule in our DFT code, with the learned potential OrbMol-v2 choosing the steps, 6 runs (2 to 29 atoms): 12 to 823 s each on 16 vCPUs (AMD EPYC).", "r²SCAN+rVV10 single point of a molecule in our DFT code, with a search for lower electronic states, 4 runs (2 to 16 atoms): 30 to 53 s each on 8 vCPUs (AMD EPYC).", "rev-vdW-DF2 single point of a molecule in our DFT code, with a search for lower electronic states, 4 runs (2 to 16 atoms): 16 to 34 s each on 8 vCPUs (AMD EPYC).", "RPBE single point of a molecule in our DFT code, with a search for lower electronic states, 4 runs (2 to 16 atoms): 9 to 20 s each on 8 vCPUs (AMD EPYC).", "HSE06-D3(BJ) single point of a molecule in our DFT code, with a search for lower electronic states, 4 runs (15 to 29 atoms): 13 to 19 s each on one H200.", "ωB97M-V single point of a molecule in our DFT code, with a search for lower electronic states, 4 runs (15 to 29 atoms): 21 to 29 s each on one H200.", "HSE06-D3(BJ) single point of a molecule in our DFT code, with a search for lower electronic states, 2 runs (2 to 3 atoms): 19 to 22 s each on 8 vCPUs (AMD EPYC).", "ωB97M-V single point of a molecule in our DFT code, with a search for lower electronic states, 2 runs (2 to 3 atoms): 60 to 66 s each on 8 vCPUs (AMD EPYC).", "r²SCAN+rVV10 single point of a molecule in our DFT code, with a search for lower electronic states, 2 runs (29 atoms): 42 to 47 s each on 16 vCPUs (AMD EPYC).", "rev-vdW-DF2 single point of a molecule in our DFT code, with a search for lower electronic states, 2 runs (29 atoms): 32 to 34 s each on 16 vCPUs (AMD EPYC).", "RPBE single point of a molecule in our DFT code, with a search for lower electronic states, 2 runs (29 atoms): 17 s each on 16 vCPUs (AMD EPYC).", "r²SCAN+rVV10 single point of the bulk crystal in our DFT code, with a search for lower electronic states (6 atoms): 3 s on 16 vCPUs (AMD EPYC).", "rev-vdW-DF2 single point of the bulk crystal in our DFT code, with a search for lower electronic states (6 atoms): 4 s on 16 vCPUs (AMD EPYC).", "RPBE single point of the bulk crystal in our DFT code, with a search for lower electronic states (6 atoms): 3 s on 16 vCPUs (AMD EPYC).", "HSE06-D3(BJ) single point of the bulk crystal in our DFT code, with a search for lower electronic states (6 atoms): 47 s on 16 vCPUs (AMD EPYC).", "ωB97M-V single point of the bulk crystal in our DFT code, with a search for lower electronic states (6 atoms): 15 s on one H200."]}